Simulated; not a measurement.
{"formula": "Mn2VGa", "space_group": "Fm-3m", "property": "surface energy and work function", "of": {"face": "(1 0 0)", "terminations": ["VGa, with 2 Mn at 1.51 Å beneath it as cut", "2 Mn, with VGa at 1.51 Å beneath it as cut"]}, "method": {"name": "r²SCAN on a slab", "program": "dft", "known_error": "In our r²SCAN tests on four faces of Fe and Ni, work functions were 0.25 to 1.0 eV too low, and Fe's mean surface energy matched measurement; other magnets' are untested."}, "notes": ["The slab was started in the crystal's magnetic order, and no other was tried at the face.", "The surface stress is rough: in our test on one face of a metal, it went from 0.8 to 1.9 N/m with the mesh and the thickness.", "The moments are sizes, for each element's outermost atoms, however deep those lie. Each is within a sphere whose radius is about 0.4 of its atom's shortest bond, so a change in that bond at the face changes the value by that alone.", "The cut breaks 21.8 Mn–Ga (2.62 Å), 21.8 Mn–V (2.62 Å), 10.9 Mn–Mn (3.03 Å) and 10.9 V–Ga (3.03 Å) bonds per nm², for the two new faces together.", "The slab's two sides differ, so its energy and stress are their means, and any pair of numbers is in the order of the terminations.", "The slab is bare and stoichiometric. A learned potential (PET-OMat) chose its cut and starting positions, from which r²SCAN relaxed it, with its middle held. A reconstruction may have been missed, and no other thickness was tried.", "The remaining notes are on the crystal's structure and ground state.", "r²SCAN can give a metal moments that are too large, or that the real one lacks, and can choose the wrong order.", "r²SCAN's large moments on Mn made several metals' volumes over 5% too large in our tests."], "structure": {"cell": {"a": 6.052}, "sites": [["Mn", "8c", 0.25, 0.25, 0.25], ["V", "4a", 0, 0, 0], ["Ga", "4b", 0.5, 0.5, 0.5]], "relaxed_in": "r²SCAN", "starting_structure": "a calculated one from the Materials Project", "slab": {"atoms": 16, "thickness_A": 12.1, "surface_cell": {"a": 4.28, "b": 4.28, "gamma": 90.0}}}, "values": {"mean_surface_energy_J_per_m2": 1.77, "work_function_eV": [3.69, 3.65], "mean_tensile_surface_stress_averaged_over_directions_N_per_m": 1.9, "outer_atoms_move_out_from_slab_middle_A": [{"V": -0.05, "Ga": -0.05}, {"Mn": 0.03}], "moment_within_spheres_of_topmost_atoms_μB": [{"V": 2.42, "Mn": 3.29}, {"V": 2.12, "Mn": 3.98}], "their_moment_within_spheres_in_the_crystal_μB": [{"V": 2.01, "Mn": 3.38}, {"V": 2.01, "Mn": 3.38}]}, "ground_state": {"method": "r²SCAN", "program": "dft", "energy_above_hull_meV_per_atom": 0, "magnetic_order": "ferrimagnetic"}, "run_times": {"this_property": ["The learned potential PET-OMat, first guess at the structure, which DFT may not use (4 atoms): 11 s on 4 vCPUs (AMD EPYC).", "The learned potential PET-OMat, screening and relaxations of candidate slabs, 3 runs (at most 96 atoms): from 22 s (1 face) to 90 s (8 faces) on 16 vCPUs (AMD EPYC), summing to 2.3 min.", "r²SCAN relaxation in a fixed cell, 4 runs (spin-polarised, cell with vacuum): from 21 s (12 atoms, 81 k-points, 5 steps) to 2.2 min (24 atoms, 45 k-points, 6 steps) on 16 vCPUs (AMD EPYC), summing to 3.5 min.", "r²SCAN single point, 5 runs (spin-polarised): from 27 s (12 atoms, 169 k-points, cell with vacuum) to 2.5 min (24 atoms, 104 k-points, cell with vacuum) on 16 vCPUs (AMD EPYC), summing to 5.9 min.", "r²SCAN single point, 3 runs (4 atoms, spin-polarised): from 59 s (3,211 k-points) to 98 s (3,627 k-points) on 4 vCPUs (AMD EPYC), summing to 3.8 min.", "Together these used 3.4 vCPU-hours.", "These runs were for 4 cuts of its faces together."]}}